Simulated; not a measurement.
{"formula": "C11H8AgN5O3", "space_group": "P-1", "property": "band gap", "method": {"name": "HSE06, without phonons or spin–orbit coupling, but for the values that name the coupling", "program": "dft", "known_error": "In our tests on 80 compounds of Cu or Ag, HSE06 missed the measured gap by 0.35 eV on average, and was usually too narrow."}, "notes": ["Coordinates of k are in the reciprocal axes of the conventional cell."], "structure": {"cell": {"a": 8.173, "b": 8.47, "c": 9.554, "alpha": 102.14, "beta": 108.62, "gamma": 108.81}, "sites": [["Ag", "2i", 0.1778, 0.3708, 0.4428], ["C", "2i", 0.1129, 0.6104, 0.8826], ["C", "2i", 0.1323, 0.7526, 1.0013], ["C", "2i", 0.1964, 0.2345, 0.7303], ["C", "2i", 0.2033, 0.4991, 0.9175], ["C", "2i", 0.2245, 0.1363, 0.828], ["C", "2i", 0.2424, 0.7754, 0.1538], ["C", "2i", 0.245, 0.0609, 0.5434], ["C", "2i", 0.2692, -0.0039, 0.7779], ["C", "2i", 0.2762, 0.955, 0.6319], ["C", "2i", 0.3159, 0.5231, 0.0715], ["C", "2i", 0.33, 0.6613, 0.1883], ["O", "2i", 0.2626, 0.1985, 0.234], ["O", "2i", 0.4695, 0.7129, 0.7898], ["O", "2i", 0.4694, 0.6622, 0.5566], ["N", "2i", 0.0132, 0.5511, 0.7222], ["N", "2i", 0.0359, 0.4141, 0.6576], ["N", "2i", 0.1507, 0.3793, 0.7728], ["N", "2i", 0.2094, 0.201, 0.5924], ["N", "2i", 0.4419, 0.2742, 0.2948], ["H", "2i", 0.0626, 0.8385, 0.9739], ["H", "2i", 0.2136, 0.1682, 0.9396], ["H", "2i", 0.2525, 0.0396, 0.4302], ["H", "2i", 0.2623, 0.8845, 0.2496], ["H", "2i", 0.2989, 0.9193, 0.8521], ["H", "2i", 0.3054, 0.8433, 0.5878], ["H", "2i", 0.3865, 0.438, 0.0991], ["H", "2i", 0.4105, 0.6821, 0.3103]], "relaxed_in": "r²SCAN+rVV10", "starting_structure": "a measured one from the Crystallography Open Database"}, "values": {"band_gap_eV": 3.41, "gap_type": "indirect", "valence_top_at": "zone-boundary point k = (0, 0.5, −0.5)", "conduction_bottom_at": "zone-boundary point k = (0, 0.5, 0)", "least_direct_gap_eV": 3.44, "least_direct_gap_at": "zone-boundary point k = (0, 0.5, 0)", "band_gap_with_spin_orbit_eV": 3.39}, "ground_state": {"method": "r²SCAN+rVV10", "program": "dft", "energy_above_hull_meV_per_atom": 411, "band_gap_eV": 2.21, "magnetic_order": "none"}, "notes_on_the_results": {"notes": ["The gap with spin–orbit coupling is HSE06's, less the 0.02 eV that the coupling takes from the gap in r²SCAN on this structure.", "The remaining notes are on the crystal's structure and ground state.", "Its volume ends 6% smaller than in the measured structure from which it began. The calculation leaves out thermal and zero-point expansion."]}, "run_times": {"this_property": ["HSE06 single point with band energies (56 atoms, 18 k-points, bands at 7 k-points): 84 s on 32 vCPUs (Intel Xeon).", "r²SCAN single point, 2 runs (56 atoms): 14 s (18 k-points) and 43 s (80 k-points) on 16 vCPUs (Intel Xeon).", "r²SCAN single point with band energies, 3 runs (56 atoms, 18 k-points): from 7 s (bands at 15 k-points) to 48 s (bands at 96 k-points) on 16 vCPUs, summing to 90 s.", "r²SCAN+SOC single point with band energies (56 atoms, 18 k-points, with a search for the band edges over many further k-points): 30 s on 16 vCPUs (Intel Xeon).", "Together these used 92 vCPU-minutes.", "Of these, the runs added for a study of the band edges with spin–orbit coupling (methods run: r²SCAN, r²SCAN+SOC) used 47 vCPU-minutes.", "A calculation may also rest on runs that weren't added for it."]}}